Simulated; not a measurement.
{"formula": "Sr2Hf3O8", "space_group": "C2/m", "property": "point defect", "of": {"defect": "Sr on Hf's site", "site": ["Hf", "4h", 0, 0.2629, 0.5]}, "method": {"name": "DD-RSH-CAM supercell at one k-point, with the atoms held where r²SCAN left them after a search in PBEsol, and corrected for its size", "program": "VASP 6.6.1, with our DFT code for the band gap and the permittivities, and pydefect 0.10.1 for the correction"}, "notes": ["The remaining notes are on the crystal's structure and ground state.", "The gap in r²SCAN is typically 20 to 30% too narrow, by our tests."], "caution": "Some of these results are doubtful; see the notes after them.", "structure": {"cell": {"a": 11.859, "b": 6.515, "c": 5.451, "beta": 110.71}, "sites": [["Sr", "4i", 0.2798, 0, 0.8409], ["Hf", "2a", 0, 0, 0], ["Hf", "4h", 0, 0.2629, 0.5], ["O", "4i", 0.0961, 0, 0.4071], ["O", "4i", 0.3969, 0, 0.5445], ["O", "8j", 0.1027, 0.2169, 0.8912]], "relaxed_in": "r²SCAN", "starting_structure": "a calculated one from the Alexandria database"}, "values": {"stable_charges": null, "transition_levels": null}, "ground_state": {"method": "r²SCAN", "program": "our DFT code", "energy_above_hull_meV_per_atom": 69, "magnetic_order": "none"}, "notes_on_the_results": {"notes": ["Charges from +4 to −2 were calculated, in a supercell of 65 atoms whose images lie 9.9 Å apart. There, at one mean-value k-point, away from Γ, VASP relaxed 32 defect structures with PBEsol, and then, with r²SCAN, the best at each charge that the defect held. A relaxation stops, often at its first step in the second functional, once it is predicted to gain under 4 meV more in the first or 8 meV in the second, and that gain is counted. One that runs out of steps may have up to 50 meV left. The size correction (after Kumagai and Oba) uses a static permittivity of 9.4 to 17.6 by axis. Of two sites it is on the one that is lowest at a charge of −2, by 0.43 eV in PBEsol. Its other charges were started only there, and on another site its levels may differ.", "VASP then ran DD-RSH-CAM on seven of the defect's structures and on the perfect cell, with the atoms held. Those are the states that were stable in r²SCAN or might become so, and the hybrid hasn't tested any other charge. The valence-band top is the perfect cell's highest level, moved by r²SCAN's step from its k-point to the true top, and the gap of 7.6 eV is DD-RSH-CAM's by our DFT code. These values leave out spin–orbit coupling, which hardly changes the ground state's gap. DD-RSH-CAM's share of exact exchange falls from 100% at short range to 28% at long range, which is the inverse of the crystal's electronic permittivity, and is half way between at 0.3 Å. Where a band edge is made of d levels whose shell isn't full, DD-RSH-CAM's gap can be far too wide: by 1 to 3 eV in the monoxides from MnO to NiO (Liu et al., 2020, J. Phys.: Condens. Matter 32, 015502). In our tests it is 0.7 eV too wide in TiO₂, whose shell is empty, and in LiCoO₂, whose cobalt has no moment, it is 6.5 eV where HSE06 gives 4.2.", "Its levels in DD-RSH-CAM aren't settled, since not every run finished soundly.", "Counting from the valence-band top, the study from r²SCAN's energies, in HSE06's gap of 6.0 eV, has (+4/+3) at 0.12 eV; (+3/+1) at 0.46 eV; (+1/−1) unsettled at 0.47 eV; (−1/−2) at 1.72 eV. That puts (+4/+3) 5.83 eV, (+3/+1) 5.49 eV and (−1/−2) 4.23 eV below HSE06's conduction-band bottom. That study's energy at a charge of −1 isn't plain r²SCAN's, whose self-interaction tends to spread a carrier. The trapped hole's energy is taken from its orbital, as calculated in the same structure without that carrier. Not all of that study's levels are settled.", "These further numbers aren't settled. By DD-RSH-CAM's own states, at +4, +3, +1, −1 and −2, (+4/+3) lies 1.41 eV above the valence-band top, (+3/+1) lies 1.64 eV above the valence-band top, (+1/−1) lies 1.83 eV above the valence-band top and (−1/−2) lies 2.79 eV above the valence-band top."], "on_the_method": {"known_error": "This sort of defect wasn't checked systematically, but donors' levels deeper than 0.1 eV were 0.4 eV from measured ones on average, and anion vacancies' 0.2 eV."}}, "run_times": {"this_property": ["Our DFT code, r²SCAN DFPT permittivity and Born charges with their ground state (13 atoms, 48 k-points, further k-points of its own for the field's response): 15 s on 16 vCPUs (AMD EPYC).", "Our DFT code, RPA@r²SCAN dielectric matrix at one q-point with its ground state (13 atoms, 4 k-points, 822 empty bands, 150 eV screening cutoff): 10 s on 16 vCPUs (AMD EPYC).", "Our DFT code, DD-RSH-CAM single point (13 atoms, 30 k-points): 28 s on 16 vCPUs (AMD EPYC).", "Our DFT code, DD-RSH-CAM's screened stand-in single point with band energies (13 atoms, 30 k-points, bands at 5 k-points): 79 s on 16 vCPUs (AMD EPYC).", "Our DFT code, r²SCAN single point (13 atoms, 48 k-points): 8 s on 4 vCPUs (Intel Xeon 6975P-C).", "Our DFT code, HSE06 single point with band energies (13 atoms, 30 k-points, bands at 5 k-points): 40 s on 16 vCPUs (AMD EPYC).", "Our DFT code, r²SCAN single point with band energies (13 atoms, 135 k-points, bands at 4 k-points): 20 s on 4 vCPUs (Intel Xeon 6975P-C).", "Our DFT code, r²SCAN DFPT Γ-point phonons, permittivity and Born charges with their ground state (13 atoms, 48 k-points, further k-points of its own for the field's response): 5 s on one H100 GPU.", "pydefect, finite-size charge corrections, 47 runs: 1 to 4 s each on 4 vCPUs, summing to 1.9 min.", "Its runs, timed or not, include those on the perfect crystal, and the semilocal search for the defect's structures."]}}